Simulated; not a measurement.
{"material": "P4₁2₁2 Ti₅Si₄(100) on P-3m1 SiTe₂(0001)", "family": "joints between two conductors", "design": {"substrate": "SiTe2", "film": "Ti5Si4", "fit": 1}, "method": "One abrupt interface between two stoichiometric slabs in vacuum, at 0 K, with the film strained to the substrate. Indices are on the axes of each space group's standard setting. Each crystal was relaxed beforehand in r²SCAN+rVV10 in VASP. The learned potential PET-MAD ranked its faces and endings, and with D3 chose the arrangement, and but for magnetic metals and some other magnets set the film's thinning and inner displacements and each slab's far face, which DFT holds as they are. r²SCAN+rVV10 in our DFT code (PAW, 480 eV, dipole correction) relaxed up to 6 Å on each side of the interface, and the same atoms of each slab alone, for up to three pairs of endings. The values are those of the pair with the highest work of separation less the cost of its two cuts, which is the potential's less what the bare slabs gain in DFT.", "check_against_measurements": {"summary": "The works were compared with published values for 30 pairs. The 6 pairs of solid elements, whose values rest on estimated surface energies, were 0.27 J/m² off (root mean square), but the 24 of a metal on a carbide, nitride or boride, mostly measured as liquid drops and then raised by 28% (the median by which the solid metals' calculated surface energies exceed their liquids' measured surface tensions), were 1.3 J/m² too high on average, and their differences hardly beat predicting none (1.15 against 1.26 J/m²). The work functions of 41 faces, nearly all of elements, were 0.31 eV off, and 0.11 eV too low on average. Works between other compounds, and the distance, are unchecked. About a fifth of the library was added after this comparison: most of its magnets, ordered alloys and semimetals, every crystal of over 24 atoms, and those with Pr, Nd or a noble gas.", "properties": {"work of separation": {"bar": "missed, with an error in a change of 1.18 J/m², against a bar of 0.45 and 1.44 for predicting no change", "least_change_taken_as_resolved": "1.45 J/m²"}, "contact potential": {"bar": "missed, with an error in a change of 0.41 eV, against a bar of 0.30 and 0.82 for predicting no change", "least_change_taken_as_resolved": "0.45 eV"}}}, "warnings": ["Only those faces of Ti₅Si₄ that have small cells were tried, so it may have one of lower energy.", "Nothing tests how far the two crystals would react in time, or whether this interface could be grown. Other faces, endings or oxygen contents can give very different values."], "caution": "Some of these results are doubtful; see the notes after them.", "substrate": {"formula": "SiTe2", "space_group": "P-3m1", "lattice_lengths_A": [3.786, 3.786, 6.783], "face": "(0001)", "cells_in_the_ending": 1, "outer_planes_before_relaxing": "Te, Si at 1.6 Å", "on_the_relaxed_bare_face": "each element's outermost atom lies at a depth of 0.0 Å for Te and 1.6 Å for Si", "bare_work_function_eV": 5.04}, "film": {"formula": "Ti5Si4", "space_group": "P4_12_12", "lattice_lengths_A": [6.679, 6.679, 12.144], "face": "(100)", "cells_in_the_ending": 1, "outer_planes_before_relaxing": "Ti₂Si, Ti₂Si at 0.4 Å, Ti₃Si at 1.3 Å, Si₂ at 1.7 Å", "on_the_relaxed_bare_face": "each element's outermost atom lies at a depth of 0.0 Å for Si and 0.4 Å for Ti", "note": "The lattice lengths are the unstrained crystal's, and the bare levels the strained film's.", "bare_work_function_eV": 3.91}, "fit": "2 cells of Ti₅Si₄(100) on 13 of SiTe₂(0001), with [01-1] along [7-5-20], in 161.4 Å² and 222 atoms; the film is strained by +2.2% and −2.6% in the plane and +0.1% along its normal", "values": {"work_of_separation_J_per_m2": 2.13, "shortest_distance_across_A": 2.45, "contact_potential_eV": -1.14}, "standard_errors": {}, "definitions": {"work_of_separation_J_per_m2": "The energy to part the interface into two relaxed slabs, with the film still strained.", "shortest_distance_across_A": "The shortest distance between an atom of the substrate and one of the film.", "contact_potential_eV": "The film's work function less the substrate's, on the bare faces that join."}, "search": ["the learned potential PET-MAD, with D3's dispersion, relaxed 96 placings of 3 pairs of endings, and has a work of separation of 2.30 J/m² for this one", "SiTe₂ ends, before relaxing and in one cell of its face, in Te, Si at 1.6 Å", "Ti₅Si₄ ends, before relaxing and in one cell of its face, in Ti₂Si, Ti₂Si at 0.4 Å, Ti₃Si at 1.3 Å, Si₂ at 1.7 Å", "Ti₅Si₄ is chiral, and the search may have laid it in either hand"], "other_endings": ["in the same DFT with Ti₅Si₄ ending in Ti₃Si, Si₂ at 0.4 Å, TiSi₂ at 1.1 Å, Ti₂Si at 1.4 Å, which ranks 0.44 J/m² behind: contact potential −1.22 eV and work of separation 1.69 J/m², with a bare work function of 3.82 eV for Ti₅Si₄ and Si–Te nearest across (its joined cell's furthest atom, of Te, moved 1.55 Å; less sure, for a rearranged joined cell and the start of a reaction or of mixing)", "in the same DFT with Ti₅Si₄ ending in Si, Ti₂ at 0.3 Å, Ti₃Si at 1.3 Å, Si₂ at 1.7 Å (the cut goes through a plane of Ti₄Si, and leaves it partly filled, with Ti₂), which ranks 0.56 J/m² behind: contact potential −0.80 eV and work of separation 1.42 J/m², with a bare work function of 4.24 eV for Ti₅Si₄ and Si–Te nearest across (its joined cell's furthest atom, of Te, moved 0.63 Å)"], "bonding": "shortest distance across 2.45 Å (Si–Te, the film's atom first); contacts within 1.17 times their covalent radii and 0.7 Å of both atoms' shortest: Si–Te 2.5 per nm² at 2.45–2.65 Å, Ti–Te 19.2 per nm² at 2.60–3.08 Å", "structure": {"cell_A": [[-3.786, 13.115, 0.0], [-9.465, -9.836, 0.0], [0.0, 0.0, 38.4]], "symbols": "Te Si Te Te Si Te Te Si Te Te Si Te Te Si Te Te Si Te Te Si Te Te Si Te Te Si Te Te Si Te Te Si Te Te Si Te Te Si Te Te Si Te Te Si Te Te Si Te Te Si Te Te Si Te Te Si Te Te Si Te Te Si Te Te Si Te Te Si Te Te Si Te Te Si Te Te Si Te Si Ti Ti Ti Si Si Si Si Ti Ti Ti Si Si Ti Ti Ti Ti Si Si Ti Ti Ti Si Si Si Si Ti Ti Ti Si Si Ti Ti Ti Ti Si Si Ti Ti Ti Si Si Si Si Ti Ti Ti Si Si Ti Ti Ti Ti Si Si Ti Ti Ti Si Si Si Si Ti Ti Ti Si Si Ti Ti Ti Ti Si Si Ti Ti Ti Si Si Si Si Ti Ti Ti Si Si Ti Ti Ti Ti Si Si Ti Ti Ti Si Si Si Si Ti Ti Ti Si Si Ti Ti Ti Ti Si Si Ti Ti Ti Si Si Si Si Ti Ti Ti Si Si Ti Ti Ti Ti Si Si Ti Ti Ti Si Si Si Si Ti Ti Ti Si Si Ti Ti Ti Ti Si", "substrate_atoms": 78, "positions_from_the_learned_potential_A": [[-5.66, -5.47, 7.04], [-7.55, -6.56, 8.65], [-7.56, -4.38, 10.27], [-5.74, -5.47, 13.76], [-7.57, -6.64, 15.33], [-7.74, -4.35, 17.31], [-7.55, -2.19, 7.04], [-9.44, -3.28, 8.65], [-9.45, -1.1, 10.27], [-7.58, -2.13, 13.72], [-9.45, -3.26, 15.17], [-9.96, -1.37, 17.42], [-9.44, 1.08, 7.04], [-11.34, -0.0, 8.65], [-11.34, 2.18, 10.27], [-9.45, 1.04, 13.88], [-11.49, 0.02, 15.21], [-10.79, 2.29, 17.63], [-3.77, -2.19, 7.04], [-5.66, -3.28, 8.65], [-5.66, -1.1, 10.27], [-3.87, -2.27, 13.78], [-5.79, -3.32, 15.34], [-6.08, -1.12, 17.34], [-5.66, 1.08, 7.04], [-7.55, -0.0, 8.65], [-7.56, 2.18, 10.27], [-5.58, 1.06, 13.59], [-7.36, 0.09, 15.24], [-6.96, 2.41, 16.91], [-7.55, 4.36, 7.04], [-9.44, 3.28, 8.65], [-9.45, 5.46, 10.27], [-7.57, 4.31, 13.47], [-9.3, 3.31, 15.25], [-9.53, 5.5, 17.08], [-1.87, 1.08, 7.04], [-3.76, -0.0, 8.65], [-3.77, 2.18, 10.27], [-1.81, 0.93, 13.72], [-3.76, -0.06, 15.24], [-3.35, 1.9, 17.53], [-3.77, 4.36, 7.04], [-5.66, 3.28, 8.65], [-5.66, 5.46, 10.27], [-3.62, 4.42, 13.25], [-5.48, 3.4, 14.75], [-5.76, 5.38, 17.93], [-5.66, 7.64, 7.04], [-7.55, 6.55, 8.65], [-7.56, 8.74, 10.27], [-5.73, 7.68, 13.32], [-7.47, 6.53, 14.93], [-7.64, 8.59, 17.14], [-11.34, 4.36, 7.04], [-13.23, 3.28, 8.65], [-9.45, -7.66, 10.27], [-11.28, 4.31, 13.79], [-13.18, 3.25, 15.32], [-9.32, -7.69, 17.09], [-9.44, -5.47, 7.04], [-1.87, 3.28, 8.65], [-1.88, 5.46, 10.27], [-9.35, -5.47, 13.64], [-1.88, 3.26, 14.87], [-2.16, 5.1, 16.95], [-11.34, -2.19, 7.04], [-3.76, 6.55, 8.65], [-3.77, 8.74, 10.27], [-11.38, -2.14, 13.69], [-3.91, 6.5, 14.9], [-4.11, 8.69, 17.77], [-3.77, 10.92, 7.04], [-5.66, 9.83, 8.65], [-1.88, -1.1, 10.27], [-3.81, 10.93, 13.54], [-5.63, 9.79, 15.01], [-1.75, -1.49, 17.26], [-10.99, 0.1, 31.36], [-7.12, -5.12, 31.36], [-5.83, -2.15, 30.95], [-8.51, 3.81, 31.19], [-6.16, 7.35, 31.13], [-8.38, -3.02, 30.91], [-6.52, 0.44, 30.42], [-4.69, 11.03, 30.5], [-4.56, -4.67, 30.25], [-5.91, 3.02, 29.88], [-8.96, 1.16, 30.1], [-3.41, -2.12, 30.08], [-6.76, -3.85, 29.28], [-5.76, 8.99, 29.19], [-7.33, 5.74, 28.97], [-4.48, 0.13, 28.93], [-7.61, -1.45, 29.01], [-8.19, 3.19, 28.76], [-9.62, -0.12, 28.1], [-4.76, -2.88, 28.09], [-6.3, -6.05, 28.02], [-7.13, 1.08, 27.88], [-9.55, -2.5, 27.67], [-7.46, 7.93, 27.69], [-4.37, 9.61, 27.12], [-6.16, -1.08, 27.01], [-7.38, -3.43, 26.82], [-9.8, 2.04, 26.75], [-6.74, 3.72, 26.7], [-3.76, -1.05, 26.65], [-5.2, -4.35, 26.02], [-5.19, 0.92, 25.74], [-8.42, -0.8, 25.73], [-6.49, 9.75, 25.71], [-8.06, 6.44, 25.69], [-7.56, 1.73, 25.42], [-10.8, 0.17, 24.76], [-7.15, -5.26, 24.72], [-5.58, -2.13, 24.68], [-8.55, 3.88, 24.58], [-6.12, 7.49, 24.4], [-8.2, -2.94, 24.33], [-6.63, 0.26, 23.78], [-4.81, 10.95, 23.75], [-8.31, 8.38, 23.53], [-5.9, 2.91, 23.4], [-8.98, 1.25, 23.36], [-3.4, -2.21, 23.35], [-6.71, -3.81, 22.66], [-5.75, 8.96, 22.46], [-7.28, 5.75, 22.42], [-4.48, 0.15, 22.38], [-7.63, -1.49, 22.37], [-8.14, 3.25, 22.08], [-9.64, -0.17, 21.44], [-4.69, -2.92, 21.39], [-6.33, -6.05, 21.37], [-7.14, 1.06, 21.28], [-9.56, -2.55, 21.03], [-7.44, 7.87, 21.02], [-4.28, 9.76, 20.67], [-6.03, -1.09, 20.48], [-7.36, -3.5, 20.13], [-9.89, 2.13, 20.35], [-6.8, 3.67, 19.88], [-3.71, -0.96, 19.93], [-5.2, -4.44, 19.42], [-5.42, 0.95, 18.97], [-8.24, -0.94, 19.32], [-6.4, 9.7, 19.28], [-7.95, 6.42, 19.0], [-8.03, 1.5, 18.94], [-6.26, 5.02, 31.36], [-2.38, -0.2, 31.36], [-1.1, 2.77, 30.95], [-3.78, 8.73, 31.19], [-10.9, 2.43, 31.13], [-3.65, 1.9, 30.91], [-1.79, 5.36, 30.42], [-9.43, 6.11, 30.5], [-9.29, -9.59, 30.25], [-10.64, -1.9, 29.88], [-4.23, 6.07, 30.1], [-8.14, -7.04, 30.08], [-2.03, 1.07, 29.28], [-10.49, 4.07, 29.19], [-12.06, 0.82, 28.97], [-9.21, -4.79, 28.93], [-2.88, 3.47, 29.01], [-3.45, 8.11, 28.76], [-4.89, 4.8, 28.1], [-9.49, -7.8, 28.09], [-1.57, -1.13, 28.02], [-2.4, 6.0, 27.88], [-4.82, 2.42, 27.67], [-12.2, 3.02, 27.69], [-9.1, 4.69, 27.12], [-1.42, 3.84, 27.01], [-2.65, 1.49, 26.82], [-5.07, 6.96, 26.75], [-11.47, -1.2, 26.7], [-8.5, -5.97, 26.65], [-0.46, 0.57, 26.02], [-9.92, -4.0, 25.74], [-3.69, 4.12, 25.73], [-11.22, 4.83, 25.71], [-3.32, 11.35, 25.69], [-2.83, 6.65, 25.42], [-6.07, 5.09, 24.76], [-2.42, -0.34, 24.72], [-0.85, 2.79, 24.68], [-3.82, 8.8, 24.58], [-10.85, 2.58, 24.4], [-3.47, 1.98, 24.33], [-1.89, 5.18, 23.75], [-9.54, 6.03, 23.72], [-13.05, 3.47, 23.53], [-10.62, -2.01, 23.41], [-4.25, 6.16, 23.35], [-8.14, -7.12, 23.32], [-2.0, 1.13, 22.67], [-10.52, 4.05, 22.42], [-11.98, 0.84, 22.46], [-9.21, -4.78, 22.35], [-2.92, 3.44, 22.33], [-3.35, 8.15, 22.09], [-4.96, 4.75, 21.43], [-9.49, -7.84, 21.39], [-1.65, -1.11, 21.46], [-2.41, 6.0, 21.21], [-4.88, 2.38, 20.99], [-12.29, 2.93, 21.02], [-9.08, 4.75, 20.46], [-1.35, 3.83, 20.34], [-2.67, 1.45, 20.18], [-5.06, 7.06, 20.27], [-11.45, -1.12, 19.9], [-8.45, -5.95, 19.93], [-0.57, 0.4, 19.38], [-9.94, -3.91, 18.96], [-3.63, 4.1, 19.21], [-11.34, 4.63, 19.1], [-3.4, 11.25, 18.98], [-2.97, 6.62, 18.86]], "relaxed_positions_A": [[-5.66, -5.47, 7.04], [-7.55, -6.56, 8.65], [-7.56, -4.38, 10.27], [-5.77, -5.43, 13.75], [-7.55, -6.62, 15.37], [-7.81, -4.34, 17.32], [-7.55, -2.19, 7.04], [-9.44, -3.28, 8.65], [-9.45, -1.1, 10.27], [-7.56, -2.11, 13.74], [-9.45, -3.27, 15.18], [-10.04, -1.43, 17.49], [-9.44, 1.08, 7.04], [-11.34, -0.0, 8.65], [-11.34, 2.18, 10.27], [-9.43, 1.06, 13.87], [-11.41, -0.01, 15.24], [-10.76, 2.26, 17.68], [-3.77, -2.19, 7.04], [-5.66, -3.28, 8.65], [-5.66, -1.1, 10.27], [-3.85, -2.28, 13.79], [-5.78, -3.3, 15.37], [-6.1, -1.13, 17.37], [-5.66, 1.08, 7.04], [-7.55, -0.0, 8.65], [-7.56, 2.18, 10.27], [-5.59, 1.07, 13.61], [-7.37, 0.07, 15.26], [-6.93, 2.39, 17.0], [-7.55, 4.36, 7.04], [-9.44, 3.28, 8.65], [-9.45, 5.46, 10.27], [-7.55, 4.33, 13.48], [-9.26, 3.31, 15.29], [-9.49, 5.48, 17.07], [-1.87, 1.08, 7.04], [-3.76, -0.0, 8.65], [-3.77, 2.18, 10.27], [-1.81, 0.94, 13.66], [-3.75, -0.05, 15.22], [-3.31, 1.85, 17.6], [-3.77, 4.36, 7.04], [-5.66, 3.28, 8.65], [-5.66, 5.46, 10.27], [-3.63, 4.45, 13.22], [-5.44, 3.42, 14.78], [-5.77, 5.42, 18.02], [-5.66, 7.64, 7.04], [-7.55, 6.55, 8.65], [-7.56, 8.74, 10.27], [-5.69, 7.72, 13.3], [-7.47, 6.58, 14.85], [-7.65, 8.54, 17.17], [-11.34, 4.36, 7.04], [-13.23, 3.28, 8.65], [-9.45, -7.66, 10.27], [-11.26, 4.31, 13.83], [-13.22, 3.32, 15.33], [-9.26, -7.7, 17.15], [-9.44, -5.47, 7.04], [-1.87, 3.28, 8.65], [-1.88, 5.46, 10.27], [-9.34, -5.47, 13.65], [-1.89, 3.27, 14.83], [-2.21, 5.09, 16.94], [-11.34, -2.19, 7.04], [-3.76, 6.55, 8.65], [-3.77, 8.74, 10.27], [-11.37, -2.12, 13.68], [-3.9, 6.52, 14.9], [-4.13, 8.68, 17.86], [-3.77, 10.92, 7.04], [-5.66, 9.83, 8.65], [-1.88, -1.1, 10.27], [-3.77, 10.97, 13.69], [-5.64, 9.78, 15.1], [-1.76, -1.5, 17.24], [-11.0, 0.11, 31.43], [-7.13, -5.11, 31.43], [-5.84, -2.14, 31.02], [-8.52, 3.81, 31.26], [-6.17, 7.36, 31.19], [-8.39, -3.01, 30.97], [-6.53, 0.45, 30.49], [-4.7, 11.04, 30.56], [-4.56, -4.67, 30.31], [-5.92, 3.03, 29.95], [-8.97, 1.16, 30.17], [-3.41, -2.12, 30.14], [-6.77, -3.84, 29.34], [-5.77, 9.0, 29.26], [-7.34, 5.75, 29.03], [-4.49, 0.13, 29.0], [-7.62, -1.45, 29.08], [-8.19, 3.2, 28.82], [-9.63, -0.11, 28.17], [-4.76, -2.88, 28.16], [-6.31, -6.04, 28.08], [-7.14, 1.09, 27.95], [-9.56, -2.5, 27.73], [-7.47, 7.94, 27.76], [-4.38, 9.61, 27.18], [-6.16, -1.07, 27.08], [-7.39, -3.43, 26.88], [-9.81, 2.05, 26.82], [-6.75, 3.73, 26.77], [-3.77, -1.04, 26.72], [-5.2, -4.34, 26.08], [-5.2, 0.92, 25.81], [-8.43, -0.79, 25.8], [-6.49, 9.75, 25.77], [-8.07, 6.44, 25.76], [-7.57, 1.73, 25.49], [-10.81, 0.18, 24.83], [-7.16, -5.25, 24.79], [-5.59, -2.12, 24.75], [-8.56, 3.89, 24.64], [-6.13, 7.5, 24.47], [-8.21, -2.94, 24.4], [-6.64, 0.26, 23.83], [-4.81, 10.96, 23.8], [-8.31, 8.39, 23.58], [-5.89, 2.91, 23.46], [-8.99, 1.26, 23.41], [-3.4, -2.2, 23.41], [-6.73, -3.82, 22.71], [-5.75, 8.96, 22.51], [-7.29, 5.76, 22.47], [-4.49, 0.17, 22.45], [-7.66, -1.5, 22.41], [-8.13, 3.26, 22.14], [-9.66, -0.16, 21.48], [-4.7, -2.92, 21.45], [-6.34, -6.06, 21.41], [-7.15, 1.06, 21.31], [-9.58, -2.56, 21.08], [-7.45, 7.88, 21.07], [-4.3, 9.78, 20.71], [-6.04, -1.09, 20.52], [-7.38, -3.51, 20.17], [-9.9, 2.16, 20.39], [-6.8, 3.66, 19.91], [-3.72, -0.95, 20.03], [-5.2, -4.4, 19.45], [-5.41, 0.94, 19.04], [-8.26, -1.01, 19.35], [-6.43, 9.68, 19.35], [-7.98, 6.43, 19.06], [-8.04, 1.46, 18.98], [-6.27, 5.03, 31.43], [-2.39, -0.2, 31.43], [-1.11, 2.78, 31.02], [-3.79, 8.73, 31.26], [-10.9, 2.44, 31.19], [-3.66, 1.91, 30.97], [-1.8, 5.37, 30.49], [-9.44, 6.12, 30.56], [-9.3, -9.59, 30.31], [-10.65, -1.89, 29.95], [-4.24, 6.08, 30.17], [-8.15, -7.03, 30.14], [-2.03, 1.08, 29.34], [-10.5, 4.08, 29.26], [-12.07, 0.83, 29.03], [-9.22, -4.79, 29.0], [-2.89, 3.47, 29.08], [-3.46, 8.12, 28.82], [-4.9, 4.8, 28.17], [-9.5, -7.8, 28.16], [-1.58, -1.12, 28.08], [-2.41, 6.01, 27.95], [-4.83, 2.42, 27.73], [-12.21, 3.02, 27.76], [-9.11, 4.7, 27.18], [-1.43, 3.84, 27.08], [-2.66, 1.49, 26.88], [-5.07, 6.97, 26.82], [-11.48, -1.19, 26.77], [-8.51, -5.96, 26.72], [-0.47, 0.58, 26.08], [-9.93, -3.99, 25.81], [-3.69, 4.12, 25.8], [-11.23, 4.83, 25.77], [-3.33, 11.36, 25.76], [-2.84, 6.65, 25.49], [-6.08, 5.1, 24.83], [-2.43, -0.33, 24.79], [-0.85, 2.8, 24.75], [-3.82, 8.81, 24.64], [-10.86, 2.58, 24.47], [-3.48, 1.98, 24.4], [-1.9, 5.18, 23.82], [-9.55, 6.04, 23.77], [-13.05, 3.48, 23.59], [-10.61, -2.0, 23.46], [-4.26, 6.18, 23.41], [-8.14, -7.11, 23.37], [-2.0, 1.13, 22.75], [-10.52, 4.04, 22.48], [-11.98, 0.86, 22.5], [-9.22, -4.78, 22.42], [-2.93, 3.44, 22.38], [-3.35, 8.17, 22.15], [-4.98, 4.76, 21.51], [-9.49, -7.84, 21.42], [-1.66, -1.11, 21.51], [-2.43, 5.99, 21.27], [-4.89, 2.39, 21.05], [-12.3, 2.94, 21.06], [-9.07, 4.75, 20.53], [-1.36, 3.84, 20.41], [-2.69, 1.45, 20.24], [-5.07, 7.08, 20.32], [-11.48, -1.14, 19.93], [-8.47, -5.93, 20.0], [-0.57, 0.44, 19.42], [-9.98, -3.96, 19.0], [-3.66, 4.05, 19.25], [-11.28, 4.6, 19.15], [-3.42, 11.28, 19.0], [-3.0, 6.57, 18.89]], "largest_force_eV_per_A": 0.025}, "notes_on_the_results": {"warnings": ["The joined cell has rearranged, moving an atom of Te in SiTe₂ by 1.2 Å, and another search could end elsewhere.", "The crystals have begun to react or mix, and the values include that. These atoms have lost at least half of their shortest bonds to their own crystal, and are bonded to the other: 1 Te of SiTe₂ (from Si to Ti) and 1 Te of SiTe₂ (from Si to Si)."]}, "run_times": ["structure search with the learned potential PET-MAD and D3 (222 atoms): 771 s on 16 vCPUs (AMD EPYC).", "r²SCAN+rVV10 relaxation of a slab in our DFT code, 7 runs (78 to 222 atoms): 246 to 1,211 s each on 16 vCPUs (Intel Xeon).", "r²SCAN+rVV10 single point of a slab in our DFT code, 4 runs (144 to 222 atoms): 192 to 509 s each on 60 vCPUs (AMD EPYC, Intel Xeon).", "r²SCAN+rVV10 single point of a slab in our DFT code, 3 runs (78 to 144 atoms): 227 to 548 s each on 16 vCPUs (Intel Xeon)."]}